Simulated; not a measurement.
{"formula": "Sr2LaF8", "space_group": "Immm", "property": "lattice thermal conductivity", "of": {"temperature_K": 300}, "method": {"name": "the phonons' Boltzmann equation with three-phonon, four-phonon and isotope scattering but none by spins, and wave-like tunnelling between branches, on forces from r²SCAN", "program": "The DFT code, phono3py 4.13 and FourPhonon 1.3, with our own scripts for the force constants", "known_error": "In our tests near 300 K, some in PBEsol, crystals that were too anharmonic for this method or had imaginary modes came out at 0.3 to 4 times the measured value."}, "notes": ["The crystal is taken as perfectly ordered, and any mixing of its elements on one kind of site, as in a solid solution, would usually lower the conductivity, and greatly if their masses differ widely.", "The forces are those of the ferromagnetic state that was calculated, at 0 K. Heat that the spins carry is left out, and so is their scattering of phonons. That scattering would lower the lattice's part, above all where the spins are disordered. In our test at 300 K, MnF₂, MnO and MnTe, and NiO and Fe₂O₃ with a U, came out at 0.7 to 1.4 times their measured conductivities, but Cr₂O₃ at 3.4 times.", "An element's sites are numbered in the order in which the structure lists them.", "Wavevectors q are in the reciprocal axes of the conventional cell.", "The remaining notes are on the crystal's structure and ground state.", "Where the moments lie on non-metals, the gap in r²SCAN can be far narrower than a hybrid functional's.", "r²SCAN can choose the wrong magnetic order, or give one to a crystal that really has none."], "caution": "Some of these results are doubtful; see the notes after them.", "structure": {"cell": {"a": 4.076, "b": 6.133, "c": 12.227}, "sites": [["Sr", "4i", 0, 0, 0.3119], ["La", "2a", 0, 0, 0], ["F", "4h", 0, 0.164, 0.5], ["F", "4j", 0.5, 0, 0.1148], ["F", "8l", 0, 0.2655, 0.1575]], "relaxed_in": "r²SCAN", "starting_structure": "a calculated one from the Alexandria database"}, "values": {"conductivity_W_per_m_K": null}, "ground_state": {"method": "r²SCAN", "program": "dft", "energy_above_hull_meV_per_atom": 57, "magnetic_order": "ferromagnetic", "kind_of_order_is_decided_in_this_method": false}, "notes_on_the_results": {"notes": ["The conductivity isn't settled, since at 300 K the calculated widths of its phonons are on average 8.7% of their frequencies, and we trust this perturbation theory only up to 8%. The fitted force constants give no imaginary phonon.", "The solution itself came to 1.87 W/(m K), as a mean over directions. That and the figures below may be far off, and count as no values. In our tests, crystals that were too anharmonic mostly came out at 0.4 to 0.9 times their measured conductivities, but CuI at 4 times. The force constants were fitted to the forces in 124 randomly displaced supercells, with Born charges found by perturbation theory with PBEsol, on the crystal as relaxed in that.", "By direction, the solution came to 2.23 W/(m K) along a, 1.87 along b and 1.51 along c.", "The heat capacity is 2.70 MJ/(m³ K). In displacements as large as classical thermal motion's, the cubic forces are 26% of the harmonic ones. The strongest bonds set that figure, which says little of a loosely held atom. Over all the modes, most of which carry little heat, the phonons' widths are on average 8.7% of their frequencies. Four-phonon collisions make 10% of the scattering of those that carry the heat.", "Half of the heat is carried by phonons below 49 cm⁻¹, and nine tenths below 199, in a spectrum that reaches 406. Half is carried by free paths of over 9.1 nm, in modes that hold 0.77% of the heat capacity. Half is carried by phonons that are faster than 2.4 km/s, and half by those that live longer than 3.4 ps. These medians follow whichever modes still carry the heat, so more scattering can raise them.", "By frequency, in steps of 50 cm⁻¹ from zero, the shares of the heat are 51, 25, 10, 4, 3 and 3%, with 3% above 300. By branch, counted from the lowest at each wavevector, the first 6 carry 26, 23, 21, 3, 2 and 4%, and the other 27 together 21%.", "These are the 8 modes with the largest shares of the heat on this mesh of 910 wavevectors, each with its number of equivalent wavevectors, its frequency, speed and lifetime, and their joint share: branch 3 at q = (1/13, 0, 1/5), ×4, 38 cm⁻¹, 4.7 km/s, 11 ps, 3.2%; branch 3 at q = (1/13, 0, 0), ×2, 35 cm⁻¹, 5.4 km/s, 13 ps, 3.0%; branch 3 at q = (0, 0, 1/5), ×2, 27 cm⁻¹, 4.8 km/s, 17 ps, 2.4%; branch 1 at q = (1/13, 0, 0), ×2, 12 cm⁻¹, 1.9 km/s, 80 ps, 2.4%; branch 1 at q = (0, 0, 1/5), ×2, 12 cm⁻¹, 2.1 km/s, 84 ps, 2.3%; branch 3 at q = (0, 1/7, 0), ×2, 36 cm⁻¹, 4.5 km/s, 9.3 ps, 1.9%; branch 2 at q = (1/13, 0, 1/5), ×4, 26 cm⁻¹, 3.4 km/s, 12 ps, 1.8%; branch 3 at q = (0, 1/7, 1/5), ×4, 44 cm⁻¹, 4.4 km/s, 5.6 ps, 1.7%. The modes nearest Γ also stand for the longer waves that the mesh misses, so their shares, and those of the lowest frequencies, depend on the mesh.", "It would be 9% higher without four-phonon scattering, the same with one isotope of each element, and the same by relaxation times. Tunnelling between modes gives 29% of it, or 0.55 W/(m K), which is left out of the shares of the heat above. Our own correction for the longest sound waves, which phono3py's mesh samples poorly, gives 9% of the conductivity. In grains of 100 nm, whose walls scatter every phonon, it is 1.63 W/(m K), or 87% as much. That includes 0.55 W/(m K) of tunnelling, which was calculated again with the walls' scattering added to the modes' widths. Of the heat in those grains, tunnelling aside, half is carried below 56 cm⁻¹ and nine tenths below 223, and the lowest three branches carry 64%. With tunnelling, the conductivity within such a grain is 1.94 W/(m K) along a, 1.69 along b and 1.27 along c. Tunnelling isn't calculated again for the mean values without four-phonon scattering and with one isotope of each element, but is held at 0.55 W/(m K).", "By the fitted force constants, the lowest optical mode at Γ is 81 cm⁻¹, moving the atoms mostly along a, with 58% of its kinetic energy on La, 22% on F (18% on F1) and 20% on Sr; and the lowest mode of the waves that double the cell, at q = (1/2, 1/2, 0), is 30 cm⁻¹, with 50% of its kinetic energy on La and 47% on F (37% on F1). Under 40 cm⁻¹ the fit can be off by tens of cm⁻¹, and can hide a weak instability. A mode can be low because its atoms are heavy, so these shares needn't show which atom is held most loosely.", "At 300 K its phonons are strongly damped. Heat then also shifts their frequencies, which is left out, and can change the value by a third or more.", "A separate calculation of its harmonic spectrum, by frozen waves, found no imaginary mode at its own wavevectors.", "The remaining notes are on the crystal's structure and ground state.", "The magnetic order is undecided, since the lowest states are too close to rank with confidence."]}, "run_times": {"this_property": ["Drawing of randomly displaced supercells: 1 s on 4 vCPUs (Intel Xeon).", "r²SCAN single point, 130 runs (spin-polarised): from 6 s (33 atoms, 12 k-points) to 50 s (55 atoms, 32 k-points) on 16 vCPUs, summing to 38 min.", "PBEsol single point, 3 runs (11 atoms, spin-polarised): from 6 s (72 k-points) to 15 s (360 k-points) on 4 vCPUs (Intel Xeon), summing to 34 s.", "PBEsol relaxation (11 atoms, 128 k-points, spin-polarised, 7 steps): 10 s on 16 vCPUs (Intel Xeon).", "PBEsol single point with band energies (11 atoms, 243 k-points, bands at 166 k-points, spin-polarised): 18 s on 16 vCPUs (Intel Xeon).", "PBEsol single point with band energies (11 atoms, 243 k-points, bands at 21 k-points, spin-polarised): 19 s on 4 vCPUs (Intel Xeon).", "PBEsol DFPT permittivity and Born charges with their ground state (11 atoms, 243 k-points, further k-points of its own for the field's response, spin-polarised): 68 s on 16 vCPUs (Intel Xeon).", "phono3py and FourPhonon, phonon Boltzmann transport with three-phonon scattering and randomly sampled four-phonon processes, after a fit of force constants to given forces (11 atoms, 910 three-phonon q-points): 4.7 min on 16 vCPUs (Intel Xeon).", "Together these used 12 vCPU-hours."]}}